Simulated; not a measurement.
{"material": "amorphous Si₀.₇Ti₀.₃O₂ on SiGe₃", "family": "amorphous insulators on silicon, germanium and other cubic channels", "design": {"channel": "SiGe3", "host": "Si", "guest": "Ti", "share": 0.3, "nitrogen": 0}, "what": "one periodic stack of amorphous Si₀.₇Ti₀.₃O₂ and SiGe₃(001), with two interfaces", "formula": "Ti13Ge64O104Si55", "method": "A stack is periodic, with two abrupt interfaces on SiGe₃(001), and has no native oxide, interlayer, hydrogen or fixed charge. The insulator has just enough extra anions to take the electrons of the faces' cut bonds. The channel is an unstrained, ordered cell of eight atoms, and not a random alloy. The insulator was melted and quenched between the faces by the learned potential PET-MAD, with every mass set to 25 u, under restraints that keep the channel whole, its back bonds free of anions, the anions apart and the film unpolarised. Then r²SCAN relaxed it for up to about eight steps at one k-point, with the channel's inner planes held, and lined up the two sides by the potentials at their atoms. The insulator's edges are medians over 6 cells of the glass alone, which PET-MAD quenched and r²SCAN relaxed. They are from PBE0 with 1/ε∞ of exact exchange, in one snapshot of PET-MAD's zero-point and 300 K vibrations. The channel's edges are HSE06's at r²SCAN's lattice, with the valence edge raised as spin–orbit coupling raises r²SCAN's. The code is our DFT code, but for the channel's lattice and spin–orbit shift and the glass's ε∞, which are VASP's.", "check_against_measurements": {"summary": "This method failed its check, against internal photoemission from one group on 12 channels and photoemission from seven groups on silicon. Between channels, a change in the insulator's conduction edge over the channel's valence edge was 0.68 eV off (root mean square), where 0.5 was allowed and predicting no change gives 0.70. A change of insulator was 0.69 eV off for electrons, against 0.64, and 0.87 for holes, against 0.92. Without silica, both were about twice as far off as predicting no change. Against internal photoemission, the conduction edges of insulators other than silica lay 0.5 eV too low on silicon, on average, and 0.5 eV too high on germanium. Barriers for holes were 0.7 eV too high on average, and Al₂O₃'s and HfO₂'s on silicon 0.9 to 2.3 eV too high. Nine of the alloy channels weren't compared, SiGe among them. The channel's gap, which the barrier for electrons subtracts, is unchecked, as are the density, the permittivity and the bonds.", "properties": {}}, "caveats": ["The potential feels no long-range field, and it sets where the ions near the interface end up, and so the interface's dipole. Melting eight pairs again in r²SCAN moved their mean barriers by up to 0.7 eV, and the standard errors leave that out.", "A stack has a gap if r²SCAN gives it over 0.3 eV at its one k-point. The others are averaged in, and the mean is unsound if they are the majority.", "By our own rule, a cell is partly crystallised if its cations' strongest Bragg peak is over half a perfect crystal's. Glassy ones have 0.15 to 0.4 of it, and some lie between.", "The hybrid's gaps of these glasses can miss those of real films by about 2 eV either way. Silica's is 9.9 eV against a measured 8.9 (Afanas'ev and Stesmans, 2000)."], "this_stack": {"electron_barrier_ev": 2.772, "hole_barrier_ev": 3.623, "r2scan_gap_at_one_k_point_ev": 0.346}, "mean_of_all_stacks": {"electron_barrier_ev": 1.945, "hole_barrier_ev": 4.45, "percent_with_a_gap": 100.0}, "partly_crystallised": false, "strongest_bragg_peak_of_the_cations": 0.411, "mean_atom_of_the_channel_faces": {"bonds_to_insulator_anions": 2.0, "bonds_to_insulator_cations": 0.0, "bonds_along_the_face": 0.0, "share_with_under_four_bonds": 0.188}, "largest_force_left_ev_angstrom": 0.035, "quench_ps": 13.8, "structure_from_learned_potential": {"lattice_angstrom": [[11.229, 0.0, 0.0], [0.0, 11.229, 0.0], [0.0, 0.0, 34.131]], "sites_fractional": [["Ge", 0.9228, 0.0105, 0.425], ["Ge", 0.2668, 0.2809, 0.4091], ["Ge", 0.9572, 0.4527, 0.4236], ["Ge", 0.243, 0.7678, 0.4069], ["Ge", 0.5353, 0.039, 0.4046], ["Ge", 0.7359, 0.254, 0.398], ["Ge", 0.4832, 0.484, 0.4035], ["Ge", 0.7785, 0.7733, 0.4042], ["Ge", 0.3698, 0.1279, 0.3692], ["Ge", 0.3655, 0.6304, 0.3686], ["Ge", 0.8731, 0.1232, 0.366], ["Ge", 0.8801, 0.6058, 0.3725], ["Si", 0.1182, 0.3871, 0.3716], ["Si", 0.1121, 0.8945, 0.3708], ["Si", 0.6171, 0.3828, 0.3609], ["Si", 0.634, 0.8852, 0.3665], ["Si", 0.2491, 0.9969, 0.3296], ["Si", 0.2441, 0.4997, 0.3292], ["Si", 0.7521, 0.0004, 0.3261], ["Si", 0.7505, 0.5039, 0.3276], ["Ge", 0.0081, 0.2535, 0.3301], ["Ge", 0.0034, 0.7475, 0.3312], ["Ge", 0.4949, 0.2475, 0.3267], ["Ge", 0.5025, 0.7546, 0.3299], ["Ge", 0.1264, 0.1236, 0.2879], ["Ge", 0.3736, 0.3764, 0.2879], ["Ge", 0.1264, 0.6236, 0.2879], ["Ge", 0.3736, 0.8764, 0.2879], ["Ge", 0.6264, 0.1236, 0.2879], ["Ge", 0.8736, 0.3764, 0.2879], ["Ge", 0.6264, 0.6236, 0.2879], ["Ge", 0.8736, 0.8764, 0.2879], ["Ge", 0.0014, 0.9986, 0.2458], ["Ge", 0.2486, 0.2514, 0.2458], ["Ge", 0.0014, 0.4986, 0.2458], ["Ge", 0.2486, 0.7514, 0.2458], ["Ge", 0.5014, 0.9986, 0.2458], ["Ge", 0.7486, 0.2514, 0.2458], ["Ge", 0.5014, 0.4986, 0.2458], ["Ge", 0.7486, 0.7514, 0.2458], ["Ge", 0.3736, 0.1236, 0.2047], ["Ge", 0.3736, 0.6236, 0.2047], ["Ge", 0.8736, 0.1236, 0.2047], ["Ge", 0.8736, 0.6236, 0.2047], ["Si", 0.1264, 0.3764, 0.2047], ["Si", 0.1264, 0.8764, 0.2047], ["Si", 0.6264, 0.3764, 0.2047], ["Si", 0.6264, 0.8764, 0.2047], ["Si", 0.2486, 0.9986, 0.1645], ["Si", 0.2486, 0.4986, 0.1645], ["Si", 0.7486, 0.9986, 0.1645], ["Si", 0.7486, 0.4986, 0.1645], ["Ge", 0.0014, 0.2514, 0.1645], ["Ge", 0.0014, 0.7514, 0.1645], ["Ge", 0.5014, 0.2514, 0.1645], ["Ge", 0.5014, 0.7514, 0.1645], ["Ge", 0.1264, 0.1236, 0.1234], ["Ge", 0.3736, 0.3764, 0.1234], ["Ge", 0.1264, 0.6236, 0.1234], ["Ge", 0.3736, 0.8764, 0.1234], ["Ge", 0.6264, 0.1236, 0.1234], ["Ge", 0.8736, 0.3764, 0.1234], ["Ge", 0.6264, 0.6236, 0.1234], ["Ge", 0.8736, 0.8764, 0.1234], ["Ge", 0.0019, 0.0029, 0.0802], ["Ge", 0.2509, 0.25, 0.0779], ["Ge", 0.0053, 0.5008, 0.082], ["Ge", 0.2576, 0.7512, 0.0788], ["Ge", 0.5038, 0.9937, 0.0785], ["Ge", 0.7476, 0.2521, 0.0832], ["Ge", 0.4989, 0.497, 0.0799], ["Ge", 0.7524, 0.7532, 0.0818], ["Ge", 0.3539, 0.0954, 0.0356], ["Ge", 0.3865, 0.6232, 0.0343], ["Ge", 0.8717, 0.1347, 0.0413], ["Ge", 0.8645, 0.6143, 0.0412], ["Si", 0.1329, 0.3919, 0.0382], ["Si", 0.142, 0.8939, 0.0401], ["Si", 0.6213, 0.365, 0.0411], ["Si", 0.6421, 0.8748, 0.0369], ["Si", 0.2142, 0.991, 0.9792], ["Si", 0.2275, 0.5387, 0.9949], ["Si", 0.7439, 0.0244, 0.999], ["Si", 0.7188, 0.4523, 0.9879], ["Ge", 0.9636, 0.3018, 0.0054], ["Ge", 0.025, 0.7329, 0.0172], ["Ge", 0.5231, 0.2043, 0.0064], ["Ge", 0.5669, 0.7057, 0.9968], ["O", 0.4724, 0.2493, 0.6932], ["Si", 0.7705, 0.7599, 0.7006], ["Si", 0.099, 0.4667, 0.8172], ["O", 0.4534, 0.3038, 0.9397], ["Si", 0.0344, 0.5821, 0.5141], ["Si", 0.9084, 0.1585, 0.8697], ["Si", 0.1631, 0.5252, 0.7326], ["O", 0.7563, 0.6204, 0.7107], ["O", 0.6252, 0.2401, 0.8066], ["O", 0.2925, 0.0249, 0.6572], ["O", 0.0047, 0.2472, 0.9587], ["O", 0.427, 0.9354, 0.8973], ["Ti", 0.9793, 0.2231, 0.6149], ["O", 0.4944, 0.8232, 0.6099], ["O", 0.0347, 0.3112, 0.5733], ["O", 0.695, 0.4214, 0.5888], ["Si", 0.4947, 0.9109, 0.4876], ["Si", 0.8461, 0.679, 0.5155], ["Ti", 0.911, 0.8354, 0.8159], ["O", 0.9107, 0.788, 0.6994], ["O", 0.766, 0.1712, 0.865], ["Ti", 0.4474, 0.1301, 0.6584], ["Si", 0.3257, 0.8508, 0.9164], ["Ti", 0.3302, 0.6859, 0.6786], ["O", 0.8121, 0.4616, 0.7637], ["O", 0.9624, 0.2838, 0.8841], ["Si", 0.9783, 0.3233, 0.5299], ["Si", 0.6885, 0.9069, 0.7744], ["Si", 0.682, 0.72, 0.8371], ["O", 0.9796, 0.8445, 0.9221], ["O", 0.068, 0.6295, 0.7207], ["O", 0.2042, 0.2317, 0.4532], ["O", 0.0293, 0.4669, 0.9246], ["O", 0.4154, 0.1524, 0.7848], ["O", 0.1685, 0.5243, 0.7804], ["O", 0.8422, 0.3383, 0.4253], ["Si", 0.7523, 0.8947, 0.4849], ["O", 0.1836, 0.307, 0.9117], ["O", 0.4299, 0.5565, 0.4982], ["O", 0.833, 0.9742, 0.965], ["O", 0.1286, 0.3917, 0.7181], ["O", 0.2033, 0.8895, 0.8953], ["Si", 0.8247, 0.4936, 0.8097], ["Ti", 0.1647, 0.5357, 0.9066], ["O", 0.5386, 0.4689, 0.6471], ["O", 0.6278, 0.2305, 0.5506], ["O", 0.2643, 0.753, 0.4556], ["O", 0.5538, 0.7415, 0.9463], ["O", 0.9754, 0.2758, 0.6642], ["Si", 0.3037, 0.0584, 0.7861], ["O", 0.6276, 0.9424, 0.5024], ["O", 0.4643, 0.3891, 0.5788], ["O", 0.0746, 0.0053, 0.9652], ["Ti", 0.5565, 0.8487, 0.6591], ["Ti", 0.0557, 0.2477, 0.7101], ["Si", 0.4107, 0.0272, 0.8612], ["O", 0.8347, 0.3346, 0.5322], ["O", 0.1939, 0.0622, 0.5071], ["O", 0.3621, 0.7238, 0.5533], ["O", 0.1762, 0.122, 0.7894], ["O", 0.0961, 0.1086, 0.6166], ["O", 0.7163, 0.6168, 0.5109], ["O", 0.4683, 0.9708, 0.4453], ["O", 0.3274, 0.9791, 0.8257], ["Ti", 0.2056, 0.9581, 0.7069], ["Si", 0.505, 0.6673, 0.9089], ["Si", 0.0408, 0.3238, 0.9208], ["O", 0.1336, 0.1116, 0.7027], ["Ti", 0.4793, 0.2297, 0.5763], ["O", 0.8183, 0.9459, 0.7919], ["O", 0.5289, 0.9981, 0.6746], ["O", 0.9633, 0.5212, 0.8202], ["O", 0.0918, 0.3246, 0.8128], ["Si", 0.3078, 0.0447, 0.5357], ["O", 0.3109, 0.9817, 0.7461], ["O", 0.6281, 0.809, 0.804], ["O", 0.7023, 0.8448, 0.7323], ["O", 0.1697, 0.6257, 0.5132], ["O", 0.0921, 0.8743, 0.735], ["O", 0.7161, 0.7886, 0.4525], ["O", 0.126, 0.6425, 0.9895], ["Ti", 0.3233, 0.6783, 0.5053], ["O", 0.3872, 0.9392, 0.5161], ["O", 0.7101, 0.795, 0.6594], ["O", 0.9817, 0.2126, 0.7565], ["O", 0.582, 0.7002, 0.8705], ["O", 0.3425, 0.6462, 0.6262], ["O", 0.5394, 0.0574, 0.843], ["O", 0.5836, 0.556, 0.4365], ["Si", 0.0801, 0.8172, 0.8889], ["O", 0.7854, 0.3815, 0.836], ["Si", 0.6899, 0.2815, 0.8469], ["O", 0.6336, 0.1531, 0.4219], ["O", 0.8302, 0.8235, 0.5172], ["O", 0.7255, 0.3845, 0.6947], ["Si", 0.2381, 0.0822, 0.617], ["O", 0.4874, 0.765, 0.4833], ["O", 0.7253, 0.5953, 0.8181], ["O", 0.1801, 0.4915, 0.8559], ["O", 0.0152, 0.2143, 0.5005], ["O", 0.6695, 0.3931, 0.9474], ["O", 0.9147, 0.8593, 0.409], ["O", 0.6092, 0.0262, 0.7701], ["Si", 0.5544, 0.3896, 0.9191], ["O", 0.0351, 0.4397, 0.5088], ["Ti", 0.3157, 0.2221, 0.9229], ["Si", 0.7231, 0.4915, 0.728], ["O", 0.1112, 0.6802, 0.8962], ["Ti", 0.5619, 0.3855, 0.6918], ["O", 0.5421, 0.6073, 0.5841], ["O", 0.2378, 0.8129, 0.681], ["O", 0.8203, 0.0048, 0.4644], ["O", 0.3532, 0.1503, 0.8783], ["O", 0.2623, 0.0005, 0.578], ["Ti", 0.5725, 0.6229, 0.4847], ["O", 0.2668, 0.5078, 0.9506], ["O", 0.9731, 0.1258, 0.8289], ["O", 0.8589, 0.4168, 0.9899], ["Si", 0.9556, 0.9757, 0.9397], ["O", 0.059, 0.0497, 0.4457], ["O", 0.8067, 0.7774, 0.852], ["O", 0.3656, 0.7142, 0.9059], ["O", 0.5028, 0.5234, 0.913], ["O", 0.6376, 0.1131, 0.983], ["O", 0.2966, 0.8794, 0.9626], ["O", 0.4768, 0.7439, 0.6891], ["O", 0.3829, 0.3799, 0.4247], ["Si", 0.0545, 0.1952, 0.7969], ["Si", 0.7427, 0.2979, 0.5681], ["O", 0.0415, 0.8578, 0.8457], ["O", 0.3885, 0.1621, 0.5367], ["O", 0.9395, 0.06, 0.9021], ["O", 0.5916, 0.332, 0.8776], ["O", 0.9446, 0.7394, 0.7753], ["O", 0.2719, 0.1084, 0.9566], ["O", 0.3334, 0.1925, 0.6145], ["O", 0.5515, 0.1698, 0.6205], ["O", 0.6818, 0.5927, 0.9879], ["O", 0.826, 0.2152, 0.5969], ["O", 0.9432, 0.6416, 0.48], ["Si", 0.5487, 0.1204, 0.7998], ["Si", 0.563, 0.4727, 0.6004], ["O", 0.286, 0.5636, 0.7114], ["Si", 0.1177, 0.1418, 0.4776], ["O", 0.5775, 0.4838, 0.7348], ["Si", 0.0098, 0.7567, 0.7324], ["Si", 0.4341, 0.7008, 0.5945], ["O", 0.94, 0.6279, 0.5486]]}, "structure_after_r2scan": {"lattice_angstrom": [[11.229, 0.0, 0.0], [0.0, 11.229, 0.0], [0.0, 0.0, 34.131]], "sites_fractional": [["Ge", 0.9126, 0.0125, 0.4289], ["Ge", 0.2615, 0.2802, 0.411], ["Ge", 0.9454, 0.4412, 0.4301], ["Ge", 0.2417, 0.7579, 0.4091], ["Ge", 0.5305, 0.0308, 0.4058], ["Ge", 0.7271, 0.2466, 0.4023], ["Ge", 0.4807, 0.4755, 0.4059], ["Ge", 0.782, 0.774, 0.4055], ["Ge", 0.3673, 0.1273, 0.3713], ["Ge", 0.3688, 0.6253, 0.3688], ["Ge", 0.8703, 0.1222, 0.368], ["Ge", 0.8778, 0.5978, 0.3763], ["Si", 0.1131, 0.3896, 0.3742], ["Si", 0.1155, 0.8765, 0.3678], ["Si", 0.6162, 0.3777, 0.3627], ["Si", 0.6353, 0.8825, 0.3675], ["Si", 0.2468, 0.9981, 0.3304], ["Si", 0.2407, 0.4961, 0.33], ["Si", 0.751, 0.9998, 0.3269], ["Si", 0.7492, 0.5029, 0.329], ["Ge", 0.0076, 0.2546, 0.3313], ["Ge", 0.9933, 0.7389, 0.3315], ["Ge", 0.4927, 0.2455, 0.3273], ["Ge", 0.5027, 0.7546, 0.33], ["Ge", 0.1264, 0.1236, 0.2879], ["Ge", 0.3736, 0.3764, 0.2879], ["Ge", 0.1264, 0.6236, 0.2879], ["Ge", 0.3736, 0.8764, 0.2879], ["Ge", 0.6264, 0.1236, 0.2879], ["Ge", 0.8736, 0.3764, 0.2879], ["Ge", 0.6264, 0.6236, 0.2879], ["Ge", 0.8736, 0.8764, 0.2879], ["Ge", 0.0014, 0.9986, 0.2458], ["Ge", 0.2486, 0.2514, 0.2458], ["Ge", 0.0014, 0.4986, 0.2458], ["Ge", 0.2486, 0.7514, 0.2458], ["Ge", 0.5014, 0.9986, 0.2458], ["Ge", 0.7486, 0.2514, 0.2458], ["Ge", 0.5014, 0.4986, 0.2458], ["Ge", 0.7486, 0.7514, 0.2458], ["Ge", 0.3736, 0.1236, 0.2047], ["Ge", 0.3736, 0.6236, 0.2047], ["Ge", 0.8736, 0.1236, 0.2047], ["Ge", 0.8736, 0.6236, 0.2047], ["Si", 0.1264, 0.3764, 0.2047], ["Si", 0.1264, 0.8764, 0.2047], ["Si", 0.6264, 0.3764, 0.2047], ["Si", 0.6264, 0.8764, 0.2047], ["Si", 0.2486, 0.9986, 0.1645], ["Si", 0.2486, 0.4986, 0.1645], ["Si", 0.7486, 0.9986, 0.1645], ["Si", 0.7486, 0.4986, 0.1645], ["Ge", 0.0014, 0.2514, 0.1645], ["Ge", 0.0014, 0.7514, 0.1645], ["Ge", 0.5014, 0.2514, 0.1645], ["Ge", 0.5014, 0.7514, 0.1645], ["Ge", 0.1264, 0.1236, 0.1234], ["Ge", 0.3736, 0.3764, 0.1234], ["Ge", 0.1264, 0.6236, 0.1234], ["Ge", 0.3736, 0.8764, 0.1234], ["Ge", 0.6264, 0.1236, 0.1234], ["Ge", 0.8736, 0.3764, 0.1234], ["Ge", 0.6264, 0.6236, 0.1234], ["Ge", 0.8736, 0.8764, 0.1234], ["Ge", 0.0003, 0.0022, 0.0815], ["Ge", 0.2517, 0.2474, 0.0787], ["Ge", 0.005, 0.501, 0.0825], ["Ge", 0.2567, 0.7505, 0.0794], ["Ge", 0.5011, 0.9945, 0.0789], ["Ge", 0.7454, 0.2517, 0.0839], ["Ge", 0.4962, 0.4978, 0.0809], ["Ge", 0.7515, 0.753, 0.0825], ["Ge", 0.3485, 0.0915, 0.036], ["Ge", 0.3784, 0.618, 0.0347], ["Ge", 0.866, 0.1284, 0.0426], ["Ge", 0.8459, 0.5978, 0.044], ["Si", 0.1266, 0.383, 0.0395], ["Si", 0.1276, 0.8812, 0.0412], ["Si", 0.615, 0.3634, 0.0429], ["Si", 0.6348, 0.8706, 0.0377], ["Si", 0.1967, 0.9713, 0.9825], ["Si", 0.2165, 0.5293, 0.9972], ["Si", 0.7319, 0.0236, 0.0011], ["Si", 0.7129, 0.4489, 0.9908], ["Ge", 0.9564, 0.2936, 0.0069], ["Ge", 0.0088, 0.7142, 0.0224], ["Ge", 0.5103, 0.2086, 0.0055], ["Ge", 0.5563, 0.7006, 0.998], ["O", 0.4535, 0.2285, 0.6965], ["Si", 0.7501, 0.7409, 0.7029], ["Si", 0.0733, 0.4556, 0.819], ["O", 0.4499, 0.2843, 0.9496], ["Si", 0.0132, 0.5817, 0.5193], ["Si", 0.8938, 0.1487, 0.8712], ["Si", 0.1468, 0.5175, 0.7359], ["O", 0.7374, 0.6026, 0.7149], ["O", 0.6059, 0.222, 0.8112], ["O", 0.2771, 0.005, 0.6581], ["O", 0.9928, 0.2325, 0.9606], ["O", 0.4066, 0.9137, 0.899], ["Ti", 0.9686, 0.2052, 0.616], ["O", 0.4777, 0.8071, 0.6129], ["O", 0.0247, 0.2976, 0.5762], ["O", 0.6805, 0.4058, 0.5911], ["Si", 0.4812, 0.8943, 0.4865], ["Si", 0.8239, 0.6754, 0.5203], ["Ti", 0.8881, 0.8203, 0.8176], ["O", 0.8894, 0.7721, 0.7014], ["O", 0.7503, 0.1612, 0.8703], ["Ti", 0.4328, 0.1143, 0.6596], ["Si", 0.3045, 0.8313, 0.9184], ["Ti", 0.3174, 0.6707, 0.6823], ["O", 0.7896, 0.4381, 0.7665], ["O", 0.953, 0.2721, 0.8857], ["Si", 0.969, 0.3166, 0.5327], ["Si", 0.6643, 0.8907, 0.7761], ["Si", 0.6571, 0.7031, 0.838], ["O", 0.9563, 0.8339, 0.9244], ["O", 0.0555, 0.6232, 0.7224], ["O", 0.204, 0.2298, 0.4562], ["O", 0.0204, 0.4508, 0.9286], ["O", 0.3948, 0.1393, 0.7891], ["O", 0.1449, 0.5187, 0.7838], ["O", 0.8291, 0.3263, 0.432], ["Si", 0.7405, 0.8905, 0.487], ["O", 0.1747, 0.2872, 0.9153], ["O", 0.4028, 0.5458, 0.5042], ["O", 0.8168, 0.9746, 0.966], ["O", 0.1108, 0.3842, 0.7218], ["O", 0.1809, 0.871, 0.8986], ["Si", 0.8, 0.4779, 0.8118], ["Ti", 0.1478, 0.527, 0.9083], ["O", 0.5229, 0.4499, 0.6487], ["O", 0.6193, 0.2134, 0.5529], ["O", 0.2495, 0.7416, 0.4581], ["O", 0.5319, 0.728, 0.9474], ["O", 0.967, 0.2639, 0.6645], ["Si", 0.282, 0.0466, 0.7892], ["O", 0.6107, 0.9355, 0.502], ["O", 0.4502, 0.3703, 0.58], ["O", 0.0576, 0.9902, 0.9676], ["Ti", 0.5401, 0.8326, 0.6615], ["Ti", 0.0448, 0.2384, 0.7107], ["Si", 0.3929, 0.0088, 0.8638], ["O", 0.8252, 0.3227, 0.5353], ["O", 0.1814, 0.0563, 0.5089], ["O", 0.3446, 0.7153, 0.5573], ["O", 0.156, 0.1123, 0.7926], ["O", 0.0838, 0.0877, 0.6178], ["O", 0.6945, 0.6118, 0.5167], ["O", 0.4561, 0.9507, 0.4437], ["O", 0.3021, 0.9684, 0.8294], ["Ti", 0.1914, 0.9471, 0.7086], ["Si", 0.4838, 0.6488, 0.9109], ["Si", 0.0314, 0.3083, 0.9227], ["O", 0.1319, 0.1072, 0.7055], ["Ti", 0.4707, 0.2114, 0.5772], ["O", 0.7924, 0.9298, 0.7948], ["O", 0.5147, 0.9834, 0.6766], ["O", 0.9375, 0.5095, 0.8231], ["O", 0.0648, 0.3147, 0.8125], ["Si", 0.2958, 0.0261, 0.5356], ["O", 0.291, 0.9665, 0.75], ["O", 0.6014, 0.795, 0.8061], ["O", 0.6817, 0.8265, 0.7345], ["O", 0.1475, 0.6294, 0.5187], ["O", 0.0688, 0.8701, 0.7348], ["O", 0.716, 0.7885, 0.4532], ["O", 0.1153, 0.633, 0.9941], ["Ti", 0.3027, 0.6721, 0.5092], ["O", 0.3683, 0.9186, 0.5141], ["O", 0.6919, 0.7744, 0.6613], ["O", 0.9634, 0.1967, 0.7555], ["O", 0.5594, 0.6784, 0.872], ["O", 0.3272, 0.6304, 0.6299], ["O", 0.5214, 0.0349, 0.8449], ["O", 0.5722, 0.5385, 0.4432], ["Si", 0.0552, 0.8045, 0.891], ["O", 0.76, 0.3716, 0.8407], ["Si", 0.6697, 0.2663, 0.8511], ["O", 0.6273, 0.1428, 0.426], ["O", 0.8072, 0.8193, 0.522], ["O", 0.7128, 0.3646, 0.6963], ["Si", 0.2256, 0.061, 0.6172], ["O", 0.4781, 0.748, 0.4848], ["O", 0.6997, 0.5803, 0.8177], ["O", 0.1535, 0.4738, 0.8586], ["O", 0.0107, 0.2145, 0.5018], ["O", 0.661, 0.3867, 0.9506], ["O", 0.9167, 0.8624, 0.4117], ["O", 0.5861, 0.011, 0.7716], ["Si", 0.543, 0.3747, 0.9244], ["O", 0.0209, 0.4395, 0.5151], ["Ti", 0.3055, 0.2043, 0.9279], ["Si", 0.7053, 0.4706, 0.7295], ["O", 0.082, 0.666, 0.8978], ["Ti", 0.5485, 0.361, 0.6922], ["O", 0.5235, 0.5903, 0.5867], ["O", 0.2268, 0.798, 0.6862], ["O", 0.817, 0.0014, 0.4699], ["O", 0.3471, 0.1332, 0.884], ["O", 0.2511, 0.9801, 0.5781], ["Ti", 0.5505, 0.6018, 0.4907], ["O", 0.251, 0.497, 0.9526], ["O", 0.9483, 0.1171, 0.8289], ["O", 0.8516, 0.4058, 0.9909], ["Si", 0.9395, 0.9673, 0.9411], ["O", 0.053, 0.0537, 0.446], ["O", 0.7829, 0.7587, 0.853], ["O", 0.3428, 0.6933, 0.9082], ["O", 0.4836, 0.505, 0.9178], ["O", 0.6275, 0.1143, 0.9858], ["O", 0.2808, 0.8617, 0.9647], ["O", 0.4638, 0.7284, 0.6929], ["O", 0.3799, 0.3746, 0.4278], ["Si", 0.0319, 0.1841, 0.7967], ["Si", 0.7325, 0.2837, 0.5703], ["O", 0.0168, 0.8479, 0.8482], ["O", 0.3844, 0.1371, 0.5382], ["O", 0.9314, 0.0501, 0.903], ["O", 0.5712, 0.3116, 0.8831], ["O", 0.9295, 0.7288, 0.7767], ["O", 0.2567, 0.0921, 0.9609], ["O", 0.3215, 0.1711, 0.6152], ["O", 0.5407, 0.1636, 0.6241], ["O", 0.6711, 0.589, 0.9886], ["O", 0.8136, 0.2007, 0.5997], ["O", 0.9214, 0.6372, 0.485], ["Si", 0.5288, 0.1035, 0.8024], ["Si", 0.5472, 0.4548, 0.6019], ["O", 0.2739, 0.5523, 0.7169], ["Si", 0.1126, 0.1413, 0.4788], ["O", 0.5597, 0.4584, 0.7353], ["Si", 0.992, 0.7481, 0.7335], ["Si", 0.4169, 0.6848, 0.5975], ["O", 0.9184, 0.6257, 0.5538]]}, "definitions": "The barrier for holes is the channel's valence edge less the insulator's, and that for electrons is the insulator's conduction edge less the channel's. By our own rule, the glass's valence edge passes over one filled level for every 20 anions, which in oxides usually puts it 0.2 to 0.7 eV under the highest, and with nitrogen can put it further. Its conduction edge passes over up to as many empty levels that are spread over fewer than ten atoms.", "run_times": ["r²SCAN and HSE06 on the channel's crystal in our DFT code (8 atoms): 227 s on 16 vCPUs (AMD EPYC).", "melt, quench and vibrations of the glass with PET-MAD, 6 runs (111 atoms): 951 to 2,157 s each on 4 vCPUs (AMD EPYC, Intel Xeon).", "r²SCAN relaxation of the glass in our DFT code, 6 runs (111 atoms): 108 to 285 s each on 16 vCPUs (AMD EPYC).", "levels of the glass in our DFT code, once with HSE06 and twice with dielectric-dependent PBE0, 6 runs (111 atoms): 272 to 908 s each on 16 vCPUs (AMD EPYC, Intel Xeon).", "melt and quench of the insulator on the channel with PET-MAD, 10 runs (236 atoms): 783 to 1,520 s each on 16 vCPUs (AMD EPYC, Intel Xeon).", "r²SCAN relaxation of the stack in our DFT code, 10 runs (236 atoms): 188 to 574 s each on 16 vCPUs (AMD EPYC, Intel Xeon)."]}